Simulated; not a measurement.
{"formula": "Ca2Rh5AgB2", "space_group": "P4/mbm", "property": "optical response and colour of a metal", "method": {"name": "r²SCAN", "program": "dft", "known_error": "In our tests on 21 metals, its reflectance near 633 nm missed the measured one by 4 percentage points in the median, but by 19 to 28 in copper, TiN and AuAl₂, and in an earlier test by 38 in VN."}, "notes": ["The spectrum is that of independent particles, without local fields or spin–orbit coupling. The free electrons' damping isn't calculated, but taken as 0.1 eV. The transitions between bands are smeared by 0.1 eV, and their lifetimes, which would smooth peaks and dips, are left out.", "A reflectance is a flat surface's at normal incidence, and the colour is that of its mirror reflection in daylight. They and ε are means over polarisations. The film is free-standing and has that mean ε, and the sunlight is AM1.5G. The sphere is far smaller than the wavelength, and a value for a range is a mean over photon energy. The dip is the lowest clear local minimum from 390 to 750 nm, and its place is only rough.", "The lowest plasmon is taken as the first energy at which ε₁ rises through zero with an ε₂ under 2, or under 5 if that zero is sharp. The strongest peak of energy loss can lie far higher."], "structure": {"cell": {"a": 9.795, "c": 3.009}, "sites": [["Ca", "4g", 0.1777, 0.6777, 0], ["Rh", "2c", 0, 0.5, 0.5], ["Rh", "8j", 0.0697, 0.2295, 0.5], ["Ag", "2a", 0, 0, 0], ["B", "4g", 0.3775, 0.8775, 0]], "relaxed_in": "r²SCAN", "starting_structure": "a calculated one from the Alexandria database"}, "values": {"unscreened_plasma_energy_of_free_electrons_eV": 4.34, "least_unscreened_plasma_energy_over_polarisations_eV": 2.92, "polarisation_of_plasmon_and_onset": "along c", "lowest_plasmon_eV": 6.16, "interband_onset_eV": null, "reflectance_percent": {"450 nm": 47, "550 nm": 58, "633 nm": 54, "650 nm": 53}, "permittivity_at_633_nm": {"ε1": 0.13, "ε2": 21}, "dip_in_reflectance": {"wavelength_nm": 670, "reflectance_percent": 53}, "interband_ε2": {"0.5 eV": 37, "0.75 eV": 29, "1 eV": 28, "1.25 eV": 25, "1.5 eV": 25, "2 eV": 21, "3 eV": 11, "5 eV": 6.6}, "colour_CIELAB": {"L*": 80, "a*": -3, "b*": 9, "C*": 9}, "sunlight_absorbed_by_an_opaque_piece_percent": 42, "daylight_through_a_10_nm_film_percent": 26, "width_of_hyperbolic_range_eV": 0.0, "absorption_of_a_small_sphere_in_water_um2_per_um3": {"400 to 700 nm": 19, "700 to 1350 nm": 5.5}, "mean_interband_ε2_from_800_to_2500_nm": 28}, "ground_state": {"method": "r²SCAN", "program": "dft", "energy_above_hull_meV_per_atom": 75, "magnetic_order": "none"}, "notes_on_the_results": {"notes": ["The free electrons' plasma energy is 4.34 eV (2.9 across c and 6.3 along c). The plasmon is given for light polarised along c, where the crystal conducts best. That polarisation's ε₁ first rises through zero at 1.77 eV, but with an ε₂ of 14 that is too damped to count as a plasmon. The lowest zero that is sharp, or has little loss, is the plasmon at 6.16 eV. By axis, the lowest plasmons are: none under 8 eV (a zero at 0.68 eV is too damped) across c and 6.16 eV (a zero at 1.77 eV is too damped) along c.", "For light polarised along c, the ε₂ of the transitions between bands is already over 1 at 0.3 eV, the lowest energy that is looked at, so no onset is given. A clear window, in which it stays under 1 just above the plasmon, is looked for only where the plasmon lies under 5 eV.", "At 633 nm, by axis, ε is −1.8 + 21i across c and 4.0 + 20i along c. Depending on the polarisation, it reflects 56% across c and 51% along c, a contrast of 5 points.", "The absorption of a small sphere of it in water has no strong, clear peak between 0.5 and 5 eV, but rises to 60 μm² per μm³ by 5 eV. The sphere's plasmon needs ε₁ near −3.5 and a small ε₂.", "From 3.68 eV to 6.04 eV, ε₁ is negative for one polarisation and positive for another, and that is the widest of several such stretches. But to count as hyperbolic it has to be larger in size than ε₂ in both, and no such range is 0.05 eV wide. Within that stretch it comes nearest at 5.91 eV, where ε is 1.7 + 8.7i across c and −1.0 + 5.1i along c."]}, "run_times": {"this_property": ["r²SCAN single point with independent-particle optics (20 atoms, 224 k-points, 112-point k-mesh for the optics, 293 bands, k·p interpolation between the k-points): 11 min on 4 vCPUs (Intel Xeon)."]}}